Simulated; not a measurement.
{"formula": "NiPdAu2Bi6", "space_group": "P2_1/c", "property": "plasma frequency and Fermi velocity", "method": {"name": "r²SCAN+rVV10", "program": "The DFT code and BoltzTraP2 26.3.1", "known_error": "In our tests on 28 metals, its plasma frequencies missed the measured ones by 13% in the median and were mostly too high, most of all in the magnets Fe and FeSn, at 1.7 and 2.6 times the measured."}, "notes": ["BoltzTraP2 interpolated the bands from 6683 irreducible k-points. The sums over the Fermi surface are at 300 K, without spin–orbit coupling. The plasma frequency is Drude's, unscreened. All electrons are taken to have one mean free path λ, which isn't calculated. Correlations that make electrons heavier are left out."], "structure": {"cell": {"a": 7.368, "b": 6.834, "c": 11.885, "beta": 124.77}, "sites": [["Ni", "2a", 0, 0, 0], ["Pd", "2d", 0.5, 0, 0.5], ["Au", "4e", 0.3448, 0.1626, 0.8093], ["Bi", "4e", 0.0701, 0.5099, 0.743], ["Bi", "4e", 0.2245, 0.6632, 0.0805], ["Bi", "4e", 0.3792, 0.1714, 0.0843]], "relaxed_in": "r²SCAN+rVV10", "starting_structure": "a calculated one from the Alexandria database"}, "values": {"plasma_frequency_eV": 3.86, "rms_fermi_velocity_1e5_m_per_s": 5.58, "resistivity_times_mean_free_path_1e-16_ohm_m2": 19.7, "lowest_plasma_frequency_eV": 3.62, "highest_plasma_frequency_eV": 4.13, "resistivity_times_mean_free_path_along_best_axis_1e-16_ohm_m2": 17.8, "resistivity_times_mean_free_path_along_worst_axis_1e-16_ohm_m2": 22.5}, "ground_state": {"method": "r²SCAN+rVV10", "program": "dft", "energy_above_hull_meV_per_atom": 52, "magnetic_order": "none"}, "notes_on_the_results": {"notes": ["The plasma frequency is 4.13 eV at 7° from the normal to the bc plane, 3.80 at 7° from c and 3.62 along b, with a root mean square of 3.86. On their own k-mesh, these sums have 0.45 states per eV and atom at the Fermi level.", "The resistivity times λ is 17.8 × 10⁻¹⁶ Ω m² at 11° from the normal to the bc plane, 19.3 at 11° from c and 22.5 along b, with a harmonic mean of 19.7."]}, "run_times": {"this_property": ["r²SCAN+rVV10 single point with band energies, 22 runs (20 atoms, 96 k-points): from 26 s (bands at 48 k-points) to 2.9 min (bands at 743 k-points) on 16 vCPUs, summing to 43 min.", "BoltzTraP2, band interpolation and Boltzmann transport, 5 runs (20 atoms, 8 bands): from 2 s (48 irreducible k-points) to 24 s (2,414 irreducible k-points) on 4 vCPUs (Intel Xeon), summing to 37 s.", "BoltzTraP2, band interpolation and Boltzmann transport (20 atoms, 8 bands, 6,683 irreducible k-points): 2.2 min on 32 vCPUs (AMD EPYC).", "Together these used 13 vCPU-hours."]}}